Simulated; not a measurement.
{"formula": "Y2MnPt3Si4", "space_group": "P-4m2", "property": "magnetic ordering temperature, exchange couplings and magnons", "method": {"name": "r²SCAN linear response, with a classical Monte Carlo", "program": "The DFT code and UppASD 6.0.2"}, "notes": ["These values belong to the calculated collinear order, which may well not be the real one, and another order would have others.", "The spins are turned slightly, with all the electrons free to relax, and the energy is mapped on E = −Σ J e·e over pairs of unit vectors, so a positive J favours parallel spins.", "The Curie–Weiss temperature is much rougher than an ordering temperature, and can have the wrong sign where couplings compete.", "A coupling's neighbours are the number of such pairs that an atom of its first site has, on average.", "The values leave out spin–orbit coupling.", "The remaining notes are on the crystal's structure and ground state.", "r²SCAN can give a metal moments that are too large, or that the real one lacks, and can choose the wrong order."], "caution": "Some of these results are doubtful; see the notes after them.", "values": {"neel_temperature_K": 378, "mean_field_temperature_K": 578, "curie_weiss_temperature_K": -142, "model_keeps_the_order": true, "magnon_bandwidth_meV": 109, "fastest_magnon_speed_km_per_s": 47, "slowest_magnon_speed_km_per_s": 25, "mean_spins_with_what_they_induce_μB": {"Mn": 3.59}, "chief_couplings": [{"pair": "Mn–Mn", "distance_Å": 4.07, "neighbours": 4, "spins": "half opposed", "J_meV": 19.1}, {"pair": "Mn–Mn", "distance_Å": 5.75, "neighbours": 4, "spins": "opposed", "J_meV": -32.3}, {"pair": "Mn–Mn", "distance_Å": 8.14, "neighbours": 2, "spins": "parallel", "J_meV": -1.7}, {"pair": "Mn–Mn", "distance_Å": 8.14, "neighbours": 2, "spins": "parallel", "J_meV": 0.1}, {"pair": "Mn–Mn", "distance_Å": 9.1, "neighbours": 4, "spins": "opposed", "J_meV": 2.1}, {"pair": "Mn–Mn", "distance_Å": 9.1, "neighbours": 4, "spins": "parallel", "J_meV": 0.6}, {"pair": "Mn–Mn", "distance_Å": 10.32, "neighbours": 2, "spins": "opposed", "J_meV": -1.8}, {"pair": "Mn–Mn", "distance_Å": 11.5, "neighbours": 4, "spins": "parallel", "J_meV": 2.8}, {"pair": "Mn–Mn", "distance_Å": 11.81, "neighbours": 8, "spins": "parallel", "J_meV": 0.6}]}, "structure": {"cell": {"a": 4.068, "c": 10.315}, "sites": [["Y", "2g", 0, 0.5, 0.2502], ["Mn", "1a", 0, 0, 0], ["Pt", "1b", 0.5, 0.5, 0], ["Pt", "2g", 0, 0.5, 0.6261], ["Si", "1c", 0.5, 0.5, 0.5], ["Si", "1d", 0, 0, 0.5], ["Si", "2g", 0, 0.5, 0.8591]], "relaxed_in": "r²SCAN", "starting_structure": "a calculated one from the Alexandria database"}, "ground_state": {"method": "r²SCAN", "program": "dft", "energy_above_hull_meV_per_atom": 0, "magnetic_order": "antiferromagnetic"}, "notes_on_the_results": {"notes": ["In this calculation it is a metal.", "All of one atom's couplings add up to: Mn +149 meV. In such a sum each counts as positive where it favours this order. The model fades them out between 12 and 24 Å, and each sum is of the faded ones, though the chief couplings are given whole. In the model, parallel spins lie 93 meV per spin above this order, with the structure held.", "In the model this order is stable against every small turn, so no spiral, canting or other order lies lower.", "The magnons are from linear spin-wave theory without anisotropy. The higher magnons would be broadened by the electrons' spin flips.", "The response is on a k-mesh of 324 points, with a smearing of 0.1 eV.", "A metal's distant couplings converge slowly. In our test on 142 metals of up to 16 atoms, by the force theorem, a k-mesh 1.5 times as fine, with the couplings faded out by 36 Å, changed the mean-field temperature by a median 1%. It changed those stiffnesses and magnon speeds that we would give as values by a median 3%, and one in ten by over 14%, and it reversed the order's stability against small turns in 9 of the metals.", "The remaining notes are on the crystal's structure and ground state.", "In its magnetic order, a distortion shifts atoms by up to 0.01 Å, which is averaged out in the structure that is given."]}, "run_times": {"this_property": ["r²SCAN single point (20 atoms, 40 k-points, spin-polarised, light settings): 28 s on 4 vCPUs (AMD EPYC).", "r²SCAN single point with exchange couplings (20 atoms, 324 k-points, spin-polarised): 24 min on 16 vCPUs (Intel Xeon).", "UppASD, classical Heisenberg Monte Carlo temperature scan with the model's ground state and spin waves (2 spins and 344 couplings per cell, supercells of some thousands of spins): 3.0 min on 2 vCPUs (AMD EPYC).", "Together these used 6.6 vCPU-hours."]}}